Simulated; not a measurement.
{"formula": "AcGeF7", "space_group": "P2_1/m", "property": "relaxed structure and formation energy", "method": {"name": "r²SCAN", "program": "dft", "known_error": "On oxides and halides in our tests, it missed measured formation enthalpies by 0.07 eV per atom and volumes by 1% on average."}, "notes": ["A learned potential took the relaxation's first steps, and DFT finished it. No distortion of lower symmetry was looked for, except any that an order of spins or orbitals brings, so the crystal may be unstable against one.", "The values with spin–orbit coupling rest on a further run, with no atom moved. All the others leave it out.", "The hull is built from a list of measured and predicted phases of these elements, in the same method. Most of those were relaxed by a learned potential and then loosely by DFT, which in a few left the potential's cell as it was.", "A label such as F1 counts that element's sites, in the structure's order.", "The formation energy is relative to fcc Ac, diamond Ge and F₂ molecules.", "Actinium has no stable isotope, so this crystal is radioactive.", "The gap of a halide in r²SCAN is typically 25 to 35% too narrow, by our tests."], "structure": {"cell": {"a": 6.552, "b": 5.141, "c": 8.306, "beta": 101.94}, "sites": [["Ac", "2e", 0.1679, 0.25, 0.1834], ["Ge", "2e", 0.3026, 0.25, 0.7155], ["F", "2e", 0.2628, 0.25, 0.495], ["F", "2e", 0.3421, 0.25, 0.9379], ["F", "2e", 0.8911, 0.25, 0.9313], ["F", "4f", 0.1054, 0.0058, 0.7062], ["F", "4f", 0.4983, 0.5082, 0.2734]], "relaxed_in": "r²SCAN", "before_relaxation": {"source": "a guess, made by putting other elements into another crystal's structure, and relaxing or resizing it with learned potentials", "space_group": "P2_1", "cell": {"a": 6.5, "b": 5.137, "c": 8.253, "beta": 101.87}, "sites": [["Ac", "2a", 0.1653, 0, 0.1823], ["Ge", "2a", 0.3044, 0.0011, 0.7141], ["F", "2a", 0.0994, 0.764, 0.7035], ["F", "2a", 0.1106, 0.2528, 0.7027], ["F", "2a", 0.1109, 0.5099, 0.0676], ["F", "2a", 0.2675, 0.9979, 0.4927], ["F", "2a", 0.341, 0.0046, 0.9384], ["F", "2a", 0.4905, 0.737, 0.2735], ["F", "2a", 0.4997, 0.7517, 0.7303]]}}, "values": {"formation_energy_eV_per_atom": -3.523, "energy_above_hull_meV_per_atom": 0, "cohesive_energy_eV_per_atom": 5.03, "band_gap_eV": 7.37, "gap_is_direct": false, "least_direct_gap_eV": 7.39, "density_g_per_cm3": 5.25, "volume_Å3_per_atom": 15.21, "magnetic_order": "none", "formation_energy_with_spin_orbit_eV_per_atom": -3.52, "band_gap_with_spin_orbit_eV": 7.37, "least_direct_gap_with_spin_orbit_eV": 7.39, "dimensions_of_bonding": 3, "is_polar": false, "nearest_neighbours_Å": {"Ge–F": 1.79, "Ac–F": 2.47}, "neighbours": {"Ac": "9 F at 2.47 to 2.74 Å", "Ge": "6 F (4 at 1.79, 1 at 1.80 and 1 at 1.81 Å) [GeF₆ octahedron]", "F1, F2, F4 and F5": "1 Ge at 1.79 to 1.81 Å and 1 Ac at 2.52 to 2.54 Å", "F3": "3 Ac (1 at 2.47 and 2 at 2.74 Å)"}, "lowest_mixture_of_other_formulas": [{"formula": "GeF4", "space_group": "Cmce", "share_of_atoms": 0.556, "formation_energy_eV_per_atom": -2.532, "structure_is_from": "our own calculations"}, {"formula": "AcF3", "space_group": "P6_3cm", "share_of_atoms": 0.444, "formation_energy_eV_per_atom": -4.577, "structure_is_by_analogy": true}], "energy_above_that_mixture_meV_per_atom": -82}, "notes_on_the_results": {"notes": ["The crystal's relaxation began in space group P2_1 with 18 atoms in the primitive cell, and ended within 0.03 Å of the higher symmetry of space group P2_1/m.", "Through its 9 F, Ac shares edges with 2 Ac, and corners with 2 Ac and 6 Ge. Through its 6 F, Ge shares corners with 6 Ac.", "The GeF₄ in the mixture lies 4 meV per atom below a measured form, which is in space group I-43m (COD 1530188).", "No other structure of this formula was found to lie lower.", "No moments survive from a start with parallel spins.", "The band gap is indirect, from the zone-boundary point k = (0.5, 0, 0) to Γ. The least direct gap lies at Γ. Here k is in the reciprocal axes of the conventional cell."]}, "run_times": {"relaxation_and_ground_state": ["The learned potential PET-MAD, first guess at the structure, which DFT may not use (18 atoms): 14 s on 4 vCPUs (Intel Xeon).", "r²SCAN single point, 2 runs (18 atoms): 16 s (24 k-points) and 1.7 min (36 k-points, spin-polarised) on 4 vCPUs (Intel Xeon).", "r²SCAN single point (18 atoms, 150 k-points): 22 s on 16 vCPUs (Intel Xeon).", "r²SCAN relaxation (18 atoms, 36 k-points, 16 steps): 2.1 min on 16 vCPUs (Intel Xeon).", "r²SCAN single point with band energies (18 atoms, 36 k-points, bands at 97 k-points): 19 s on 16 vCPUs (Intel Xeon).", "r²SCAN single point with band energies (18 atoms, 36 k-points, bands at 20 k-points): 28 s on 4 vCPUs (Intel Xeon).", "r²SCAN+SOC single point with band energies (18 atoms, 24 k-points, bands at 12 k-points): 66 s on 16 vCPUs (Intel Xeon).", "Together these used 73 vCPU-minutes."]}}